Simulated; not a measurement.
{"material": "A free film of wurtzite (P6₃mc) AlN with (0001) faces, 6 layers of cations thick, in a 2×2 cell, at its crystal's own lattice, with 2 × (OH⁻ added on the polarisation's positive face and H⁺ added on its negative one) in the cell", "series": ["A free film of wurtzite (P6₃mc) AlN with (0001) faces, 6 layers of cations thick, in a 2×2 cell, at its crystal's own lattice. What changes is what cancels the polarisation's bound charge.", "A free film of wurtzite (P6₃mc) AlN with (0001) faces, 6 layers of cations thick, in a 2×2 cell, at its crystal's own lattice, with n × (OH⁻ added on the polarisation's positive face and H⁺ added on its negative one) in the cell. What changes is the number n.", "A free film of a compound in the phase wurtzite (P6₃mc) with (0001) faces, 6 layers of cations thick, in a 2×2 cell, at its crystal's own lattice, with 2 × (OH⁻ added on the polarisation's positive face and H⁺ added on its negative one) in the cell. What changes is the compound."], "method": "Plane-wave PAW DFT in VASP 6.6.1, with static nuclei and a 600 eV cutoff, on a neutral periodic film of Al24N24H4O2 with 14 Å of vacuum and a dipole correction. It was cut from the crystal's r²SCAN+rVV10 structure (indexed on a cell of 3.102, 3.102 and 4.970 Å at 90.0°, 90.0° and 120.0°), with a face of 6.203 × 6.203 Å at 60.0°. Energies are on a 3×3 k-mesh. There is no vibrational energy, substrate or electrode. The learned potential PET-MAD, with an electrostatic term of ours, relaxed 893 arrangements of a face on 1 cut of the crystal, with the inside held, and then 30 whole films. It also relaxed 1 start made from the forms that like films take at another thickness or strain, in a smaller cell or in a like compound. With steps from PET-MAD, r²SCAN+rVV10 relaxed 3 structures, and this is the lowest that keeps the phase. The others ended +0.21 and +0.22 eV from it. No larger cell was searched, and no other phase unless this film or a like one fell into it. Its cations were cut only as they can be in the face's smallest cell. Every atom was free, with no symmetry. The other functionals' values are single points on that structure and on its crystal's. By our own marks, a film keeps its phase if at most a twentieth of its middle layers' bonds break, as few are new, and as vectors they lie within 0.28 Å of the crystal's on average. A bond that moves by over 1.2 Å counts as broken.", "known_errors": ["We have no measured energy for this sort of ending.", "The crystals' ionisation energies in HSE06, one-shot or self-consistent, against 9 from photoemission on oxides and GaN: 7% off on average (our mark is 10%), and 3 are too large in size; the changes between them are 71% off (mark 50%), and 24 of 27 go the right way. This missed our marks.", "A search with twice the effort, from another seed, found a lower form, by over 0.02 J/m², in 3 of 34 films with an ending or moved ions that keep their phase. The largest gain was 0.09 J/m², or 8% of their mean surface energy.", "The records give the forms so found, but a film with no such start may have missed as much.", "With hydrogen on the faces, the levels depend on which of several nearly tied arrangements is lowest. In 33 of our first 94 watered films with several forms, those within 0.1 eV of each other differed by over 0.5 eV in the vacuum's step, and by up to 1.9 eV, or 30% of an ionisation energy.", "In PBEsol, Quantum ESPRESSO's energies for each area differ from VASP's by 1.1% on average, in 82 of our bare films.", "On average over the 39 of our bare AlN films that had both, one-shot HSE06 differs from self-consistent HSE06 by 0.2% in the energy for each area, +0.12 eV (+1.9%) in the ionisation energy and +0.01 eV (+0.3%) in the gap."], "doubts": ["Some of these results are doubtful; see the notes after them."], "thickness_at_the_crystal's_density_nm": 1.49, "r²SCAN+rVV10_phase": "Of the 48 bonds that its middle has as cut, it has broken 0, and it has made 0 new. As vectors they lie 0.10 Å from the crystal's. The coordination there is 3.9. So it keeps its phase.", "energies": {"about": "The film's energy over that of its crystal and the gases, for the area of its two faces, so it's their mean. The cell takes up 2 H2O, as free molecules at 0 K.", "excess_energy_J_per_m2": {"r²SCAN+rVV10": 1.05, "r²SCAN": 0.922, "PBEsol": 0.889, "LDA": 0.816, "spread_as_percent_of_the_main_value": 22}, "the_compound's_usual_phase": "wurtzite (P6₃mc)", "the_film's_energy_over_that_phase's_crystal_and_the_gases_meV_per_cation": {"r²SCAN+rVV10": 182.0, "r²SCAN": 159.8, "PBEsol": 154.1, "LDA": 141.4}, "energy_of_the_change_from_the_bare_film_eV": {"for": "each pair of charges", "r²SCAN+rVV10": -6.142, "r²SCAN": -6.051, "PBEsol": -5.664, "LDA": -6.022, "methods_agree_on_the_sign": "yes"}}, "r²SCAN+rVV10_stress": {"about": "The film's stress beyond its crystal's, as the mean of its two faces. It's positive where a face would shrink, and x is along the cell's first axis.", "excess_stress_N_per_m": {"xx": -0.56, "yy": -2.49, "xy": -0.11}}, "r²SCAN+rVV10_polarisation": {"the_crystal's_bound_charge_by_formal_charges": "2.84 e on each face of the cell (136 μC/cm²), positive on the top", "opposite_charge_of_the_moved_ions_e": 2, "cations'_mean_shift_against_the_anions_along_x_y_and_the_normal_A": {"in_the_crystal": [0.0, 0.0, 0.588], "in_the_film's_middle": [0.0, 0.0, 0.484]}, "about_that_shift": "The film's is the crystal's, plus the mean change in each middle cation's offset from the centre of the 5 anions that are its nearest in the unstrained crystal.", "that_shift_in_the_middle_along_the_crystal's_as_percent_of_it": 82}, "levels_eV": {"the_top's_vacuum_over_the_bottom's": {"r²SCAN+rVV10": -3.04, "r²SCAN": -3.11, "PBEsol": -2.74, "LDA": -2.67}, "a_triplet's_energy_over_this_state_in_r²SCAN+rVV10": "about 3.2. "}, "r²SCAN+rVV10_structure": {"about": "Coordinations are Hoppe's effective ones, with their weighted bond lengths. An anion's charge is Bader's, with its hydrogens'. A face's anions are those down to 1.2 Å under its outer layer of cations.", "space_group_within_0.05_A": "P1", "its_cut_leaves_two_like_faces": false, "the_crystal": {"coordination": 4.0, "bond_A": 1.888, "bader_charge_e": 2.42, "anions": ["8 N on 4 cations at 1.89 Å, -2.42 e"]}, "layers_of_cations_from_the_top": {"coordination": [4.1, 3.8, 3.9, 3.9, 3.9, 3.8], "bond_A": [1.915, 1.87, 1.874, 1.874, 1.873, 1.861], "bader_charge_e": [2.41, 2.42, 2.42, 2.42, 2.42, 2.42]}, "spacings_between_them_A": [2.552, 2.433, 2.442, 2.444, 2.432], "their_changes_from_the_crystal's_percent": [2.7, -2.1, -1.7, -1.6, -2.1], "each_face's_anions_and_any_foreign_ones_inside": {"top": ["3 N on 4 cations at 1.93 Å, -2.40 e", "1 NH2 on 2 cations at 2.05 Å, -0.85 e", "1 O on 3 cations at 1.92 Å, -1.68 e", "1 O on 4 cations at 1.90 Å, -1.73 e"], "bottom": ["2 N on 3 cations at 1.80 Å, -2.31 e", "2 NH on 3 cations at 1.89 Å, -1.63 e"]}, "cell_A": [[6.203, 0.0, 0.0], [3.102, 5.372, 0.0], [0.0, 0.0, 29.9]], "fractional_positions": {"H": "0.9041 0.7807 0.7664; 0.0966 0.4841 0.7640; 0.6667 0.6670 0.2337; 0.6667 0.1671 0.2336", "N": "0.9900 0.6359 0.7446; 0.8404 0.3251 0.6880; 0.3402 0.8130 0.6790; 0.3204 0.3464 0.6724; 0.1649 0.1629 0.5964; 0.6683 0.6621 0.5960; 0.6661 0.1737 0.5953; 0.1666 0.6700 0.5937; 0.8310 0.8350 0.5151; 0.3315 0.3329 0.5140; 0.8346 0.3335 0.5132; 0.3337 0.8344 0.5130; 0.6668 0.1667 0.4330; 0.6676 0.6669 0.4327; 0.1645 0.6679 0.4320; 0.1654 0.1676 0.4310; 0.3379 0.8308 0.3510; 0.3380 0.3319 0.3510; 0.8273 0.3366 0.3502; 0.8277 0.8367 0.3502; 0.1666 0.1670 0.2729; 0.1665 0.6671 0.2725; 0.6653 0.6677 0.2679; 0.6653 0.1678 0.2678", "O": "0.5158 0.0142 0.7321; 0.8335 0.8444 0.6691", "Al": "0.6776 0.6921 0.7044; 0.2090 0.1430 0.6965; 0.6412 0.1662 0.6944; 0.1542 0.6650 0.6917; 0.8348 0.3333 0.6162; 0.3362 0.8278 0.6137; 0.3293 0.3373 0.6097; 0.8320 0.8365 0.6061; 0.1651 0.1652 0.5308; 0.6652 0.6642 0.5302; 0.6655 0.1718 0.5298; 0.1682 0.6678 0.5292; 0.8334 0.8335 0.4492; 0.8354 0.3329 0.4486; 0.3306 0.3339 0.4480; 0.3316 0.8354 0.4477; 0.6652 0.1677 0.3685; 0.6655 0.6678 0.3684; 0.1669 0.6668 0.3651; 0.1674 0.1667 0.3646; 0.8406 0.3300 0.2856; 0.8409 0.8300 0.2855; 0.3238 0.8381 0.2850; 0.3239 0.3387 0.2850"}}, "notes_on_the_results": {"doubts": ["The gap of the film is closed in r²SCAN+rVV10, so electrons may have moved between its faces or into empty states. Its k-mesh is then too coarse, so its energies and the vacuum's step are unsure, and no band edge is given.", "By formal charges, the crystal's polarisation and any moved ions leave over 11 μC/cm² on each face. So its energy and stress include those of the field and the changed polarisation throughout it, and aren't its faces' own.", "The bare film that its change counts from is only metastable, 0.69 J/m² over one that has left the phase, in r²SCAN+rVV10."]}, "run_times": ["a crystal's r²SCAN+rVV10 relaxation in VASP, with steps from PET-MAD (4 atoms): 162 s on 8 vCPUs (AMD EPYC).", "a search of the faces with the learned potential PET-MAD, 5 runs (12 to 54 atoms): 213 to 740 s each on 16 vCPUs (AMD EPYC, Intel Xeon).", "a film's r²SCAN+rVV10 relaxation in VASP, with steps from PET-MAD, 3 runs (54 atoms): 1,625 to 2,158 s each on 16 vCPUs (AMD EPYC, Intel Xeon).", "relaxations with the learned potential PET-MAD, 2 runs (54 atoms): 24 to 28 s each on 8 vCPUs (AMD EPYC).", "a film's single points in VASP, in r²SCAN+rVV10, r²SCAN, PBEsol and the LDA, with Bader's charges by critic2 (54 atoms): 1,799 s on 16 vCPUs (AMD EPYC).", "a film's r²SCAN+rVV10 single point in VASP, as a triplet (54 atoms): 1,096 s on 16 vCPUs (AMD EPYC).", "a crystal's single points in VASP, in r²SCAN+rVV10, r²SCAN, PBEsol and the LDA, with Bader's charges by critic2, 3 runs (4 to 16 atoms): 78 to 229 s each on 8 vCPUs (AMD EPYC).", "a film's r²SCAN+rVV10 relaxation in VASP, with steps from PET-MAD, 2 runs (12 atoms): 295 to 1,958 s each on 8 vCPUs (AMD EPYC).", "a film's single points in VASP, in r²SCAN+rVV10, r²SCAN, PBEsol and the LDA, with Bader's charges by critic2 (12 atoms): 979 s on 8 vCPUs (AMD EPYC).", "a film's r²SCAN+rVV10 single point in VASP, as a triplet (12 atoms): 852 s on 8 vCPUs (AMD EPYC).", "a molecule's r²SCAN+rVV10 relaxation in VASP, and its single points in the other functionals (3 atoms): 457 s on 16 vCPUs (AMD EPYC).", "a crystal's one-shot HSE06 single point in VASP, after one in r²SCAN+rVV10, 2 runs (4 to 16 atoms): 73 to 93 s each on 8 vCPUs (AMD EPYC)."]}